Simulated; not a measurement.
{"formula": "Ti6Nb2Pd", "space_group": "P-1", "property": "Bader charges", "method": {"name": "r²SCAN, with Bader's analysis of the density", "program": "our DFT code", "known_error": "In our tests on over 100 crystals, our DFT code's and VASP's mean charges of an element differed by 0.01 e in the median, and by about 0.3 e at most, in perchlorates, where our DFT code's match a calculation with all the electrons."}, "notes": ["Sites are numbered by element in the order of the structure's list, and are given only where an element's atoms differ by 0.05 e or more.", "A Bader charge is not an oxidation state: in a salt it's usually smaller, and in an alloy it also counts how the atoms share the space.", "Our own script averages the atoms' charges, and gives any maximum of the density on a bond between two like atoms of a non-metal or metalloid to those atoms.", "Electrons between the atoms, as in an electride, count as an atom's unless the density has a maximum there."], "caution": "The crystal's structure or ground state is in some doubt; see the notes after the results.", "values": {"mean_charges_e": {"Ti": 0.62, "Nb": -0.94, "Pd": -1.85}, "charges_of_unlike_sites_e": {"Ti1": 0.62, "Ti2": 0.54, "Ti3": 0.75, "Ti4": 0.66, "Ti5": 0.49, "Ti6": 0.66, "Nb1": -1.06, "Nb2": -0.81}, "mean_basin_volumes_Å3": {"Ti": 13.8, "Nb": 22.6, "Pd": 24.2}}, "structure": {"cell": {"a": 5.355, "b": 7.098, "c": 9.144, "alpha": 108.46, "beta": 90.99, "gamma": 110.79}, "sites": [["Ti", "2i", 0.0669, 0.2181, 0.2991], ["Ti", "2i", 0.1645, 0.6515, 0.9087], ["Ti", "2i", 0.1616, 0.6629, 0.4185], ["Ti", "2i", 0.2743, 0.1139, 0.5342], ["Ti", "2i", 0.2784, 0.0969, 0.0146], ["Ti", "2i", 0.4059, 0.5575, 0.1452], ["Nb", "2i", 0.0296, 0.2104, 0.8039], ["Nb", "2i", 0.4999, 0.0023, 0.747], ["Pd", "2i", 0.3734, 0.5529, 0.6388]], "relaxed_in": "r²SCAN", "starting_structure": "a calculated one from the Alexandria database"}, "ground_state": {"method": "r²SCAN", "program": "our DFT code", "energy_above_hull_meV_per_atom": 66, "magnetic_order": "antiferromagnetic"}, "notes_on_the_results": {"notes": ["The remaining notes are on the crystal's structure and ground state.", "DFT often gives a metal weak moments that the real one lacks, so this one's may not be real."]}, "run_times": {"this_property": ["Our DFT code, r²SCAN single point with Bader charges (18 atoms, 315 k-points, spin-polarised): 23 min on 16 vCPUs (Intel Xeon)."]}}